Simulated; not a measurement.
{"formula": "CaMnInBr5", "space_group": "C2/c", "property": "Bader charges", "method": {"name": "r²SCAN+U+rVV10 (U = 1.7 eV on Mn), with Bader's analysis of the density", "program": "our DFT code", "known_error": "In our tests on over 100 crystals, our DFT code's and VASP's mean charges of an element differed by 0.01 e in the median, and by about 0.3 e at most, in perchlorates, where our DFT code's match a calculation with all the electrons."}, "notes": ["A Bader charge is not an oxidation state: in a salt it's usually smaller, and in an alloy it also counts how the atoms share the space.", "Our own script averages the atoms' charges, and gives any maximum of the density on a bond between two like atoms of a non-metal or metalloid to those atoms.", "The remaining notes are on the crystal's structure and ground state.", "In our tests on five chlorides and bromides, the gap in r²SCAN with a U was up to 1.5 eV too narrow.", "r²SCAN+U+rVV10 can choose the wrong magnetic order, or give one to a crystal that really has none."], "caution": "The crystal's structure or ground state is in some doubt; see the notes after the results.", "structure": {"cell": {"a": 9.245, "b": 12.42, "c": 10.101, "beta": 112.07}, "sites": [["Ca", "4a", 0, 0, 0], ["Mn", "4e", 0, 0.321, 0.25], ["In", "4e", 0, 0.6548, 0.25], ["Br", "4e", 0, 0.9044, 0.25], ["Br", "8f", 0.1306, 0.2076, 0.1211], ["Br", "8f", 0.1822, 0.4313, 0.4545]], "relaxed_in": "r²SCAN+U+rVV10 (U = 1.7 eV on Mn)", "starting_structure": "a calculated one from the Alexandria database"}, "values": {"mean_charges_e": {"Ca": 1.57, "Mn": 1.32, "In": 0.77, "Br": -0.73}, "mean_basin_volumes_Å3": {"Ca": 13.8, "Mn": 15.2, "In": 33.1, "Br": 41.2}}, "ground_state": {"method": "r²SCAN+U+rVV10", "program": "our DFT code", "energy_above_hull_meV_per_atom": 63, "magnetic_order": "antiferromagnetic", "kind_of_order_is_decided_in_this_method": false}, "notes_on_the_results": {"notes": ["The remaining notes are on the crystal's structure and ground state.", "The magnetic order is undecided, since the lowest states are too close to rank with confidence.", "The gap depends on the order: in r²SCAN+U+rVV10 and on the same k-points, another state, with a net moment of 5.0 μB per formula unit, has a gap that is 0.06 eV narrower."]}, "run_times": {"this_property": ["Our DFT code, r²SCAN+U+rVV10 single point with Bader charges (16 atoms, 84 k-points, spin-polarised): 35 s on 16 vCPUs (AMD EPYC)."]}}